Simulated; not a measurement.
{"formula": "CsCoF6", "space_group": "C2/m", "property": "magnetic ground state among collinear orders", "method": {"name": "r²SCAN+U (U = 2.3 eV on Co)", "program": "dft", "known_error": "On oxides and halides with a U in our tests, it told rightly whether a magnet has a net moment or is an antiferromagnet in 158 of 184, missed measured ordered moments by 0.3 μB on average, and gave an order to 10 of 11 that really have none. Its competing phases and elements may have used any of our builds. Put on one zero, their energies agreed within 0.13 meV per atom in nine of ten, but about one magnetic run in fifty ended in another state."}, "notes": ["The moments are spins alone, and a site's is that within a sphere whose radius is about 0.4 of its atom's shortest bond.", "A label such as F2 counts that element's sites, in the structure's order.", "In our tests on five chlorides and bromides, the gap in r²SCAN with a U was up to 1.5 eV too narrow. We have tested no fluoride, whose gap may be several eV too narrow.", "With a U, an order of the d orbitals can distort a crystal far more than it really does."], "caution": "Some of these results are doubtful; see the notes after them.", "structure": {"cell": {"a": 9.983, "b": 5.535, "c": 6.098, "beta": 125.09}, "sites": [["Cs", "2a", 0, 0, 0], ["Co", "2d", 0, 0.5, 0.5], ["F", "4i", 0.4154, 0, 0.6864], ["F", "8j", 0.1398, 0.2778, 0.7102]], "relaxed_in": "r²SCAN+U (U = 2.3 eV on Co)", "starting_structure": "a calculated one, made by putting other elements into a structure from the Materials Project or the Crystallography Open Database and relaxing it with the learned potential PET-OMat"}, "values": {"magnetic_order": "antiferromagnetic", "kind_of_order_is_decided_in_this_method": true, "net_moment_μB_per_formula_unit": 0.0, "site_moments_μB": {"Co": [1.57, -1.57], "F2": [0.05, -0.05]}, "list_of_orders": [{"order": "the ground state's order (spins opposed in all of the Co–Co pairs at 5.53 Å, half at 5.71 Å, half at 5.90 Å and none at 6.10 Å)", "energy_meV_per_magnetic_atom": -0.6}, {"order": "spins opposed in all of the Co–Co pairs at 5.53 Å, half at 5.71 Å, half at 5.90 Å and all at 6.10 Å", "energy_meV_per_magnetic_atom": -0.5}, {"order": "spins opposed in none of the Co–Co pairs at 5.53 Å, all at 5.71 Å, none at 5.90 Å and all at 6.10 Å", "energy_meV_per_magnetic_atom": -0.1}, {"order": "parallel spins", "energy_meV_per_magnetic_atom": 0}]}, "ground_state": {"method": "r²SCAN+U", "program": "dft", "energy_above_hull_meV_per_atom": 0}, "notes_on_the_results": {"notes": ["By their coarse meshes of k-points, the list's energies can be several meV off.", "The lowest orders that were compared lie within 1 meV per magnetic atom of each other, so in this method the crystal would order only below about 10 K, if at all, unless other pairs of spins couple more strongly.", "The crystal's relaxation began in space group R-3m with 8 atoms in the primitive cell, and didn't keep that symmetry.", "Spins are opposed in all of the Co–Co pairs at 5.53 Å and in half at 5.71 Å. The spins form alternating (1 −1 0) layers, 4.6 Å apart.", "This is the lowest state found from 11 collinear starts. The list's distances and energies, per Co, are from rougher runs with fewer k-points, on the structure relaxed from parallel spins. With the full k-points, and relaxed only where that promised a gain, this state lies 0.6 meV per Co below parallel spins. Relaxing this order promised next to no gain, so its structure is the one to which the parallel start relaxed. The list leaves out further states, from 0.0 up.", "The electrons with a U may settle in several states, and this is the lowest that a search found in this cell. The orbitals with a U have less symmetry than the starting structure, and the atoms were free to follow. A run that starts from free atoms' orbitals, with high parallel spins, ends instead in a metal. That lies 42 meV per atom above the lowest state that a search of the orbitals finds, with both on a starting guess that a learned potential had relaxed and DFT hadn't."]}}